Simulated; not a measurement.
{"material": "amorphous SiO₂/largely crystalline HfO₂ with an oxide layer of 75% Ge and 25% Ta", "family": "dipole layers between amorphous silica and largely crystalline hafnia", "design": {"dopant": "Ta", "codopant": "Ge", "share": 75}, "added_cations_1e14_per_cm2": {"Ge": 5.44, "Ta": 1.81}, "method": "Learned potentials made this structure. NEP89 quenched the two films, and PET-MAD relaxed them, and then, with every mass set to 25 u, melted the middle of the stack at 5000 K, held it at 3200 K for 4.5 ps, cooled it to 1400 K in 9 ps and then to 100 K, and relaxed it. r²SCAN at 500 eV (PAW, Γ point, dipole correction) then relaxed it for up to 12 steps, towards 0.12 eV/Å. Atoms tagged 0 stayed where the potentials put them, and those tagged 2 moved as one body. The undoped stacks' and crystalline oxides' values were calculated beforehand in the DFT code, with the same PAW files. A threshold shift is the vacuum step of a blank, which is the same stack with a layer of HfO₂, less this stack's.", "check_against_measurements": "This method missed its check: for six elements, differences between mean shifts were 0.32 V off, where 0.25 was allowed and predicting no change gives 0.44. That supports a large change's direction, and not its size. The other quantities are unchecked. No measured shift was compared for Ge.", "limits": "There is no silicon channel, gate metal or fixed charge, and the layer was put at the interface by hand. The potentials have no explicit long-range electrostatics. PET-MAD's energies favour large dipoles more than r²SCAN's do, so it probably exaggerates differences between layers. The slab's free faces can set its gap. The melt's height is fixed by an assumed volume for each oxide, which the added thickness mostly repeats.", "note": "This is one small glass. Its step scatters from glass to glass by 0.6 to 1.2 V, depending on the layer, so only the mean of many is a prediction. A state's shares are as the DFT code divides it among the atoms, and another division would give other shares.", "zero_of_the_shifts": "The blank only adds HfO₂ to HfO₂, which should shift nothing, yet its vacuum step lies 0.26 ± 0.05 V from that of the stack with no layer, for an unknown cause. So the zero of these shifts is unsure by about that much, and those from the blank were mostly more negative than the measured ones. This layer's mean shift is negative from the blank and positive from the stack with no layer, so the calculation doesn't show which way it moves a threshold.", "threshold_shift_of_all_cells_V": {"mean": -0.209, "standard_error": 0.072, "cells": 126, "mean_from_the_stack_with_no_layer": 0.06}, "r2SCAN": {"vacuum_step_hafnia_less_silica_eV": -1.541, "slab_gap_eV": 4.103, "highest_filled_state_shares": {"O": 0.96, "Si": 0.01, "Hf": 0.03, "Ta": 0.0, "Ge": 0.0}, "lowest_empty_state_shares": {"O": 0.51, "Si": 0.0, "Hf": 0.35, "Ta": 0.0, "Ge": 0.14}, "threshold_shift_V": -0.085, "largest_force_left_eV_per_angstrom": 0.095, "dopants": {"Ge": {"effective_coordination_number": 4.39, "oxygen_bond_angstrom": 1.792, "share_of_its_oxygens_on_Si": 0.27, "share_of_its_oxygens_on_Hf": 0.65}, "Ta": {"effective_coordination_number": 4.35, "oxygen_bond_angstrom": 1.885, "share_of_its_oxygens_on_Si": 0.56, "share_of_its_oxygens_on_Hf": 0.33}}, "Si_O_Si_bridges": 41, "oxygens_on_one_Si": 14, "O_O_bonds": 0}, "structure_from_the_learned_potentials": {"cell_angstrom": [10.5, 10.5, 30.0], "elements": "O Si O O O O O O O O O O O Si Si Si O O Si Si O O O O Si Si O Si Si O Si O Si O O O O Si O Si Si O O O Si O O O O O Si O O O O O O O Si O Si O Si O O Si Si Si Si O O O O Hf O O O Hf O O O Hf O O Hf O O Hf Hf O O Hf O O O O Hf O O O O Hf Hf O Hf O Hf Hf O Hf O O O Hf O O Hf O O Hf O O O Hf Hf O Hf O O O O Hf Hf O O Hf O O O O O Hf O O Ta O O O O O O Ge Ge O O Ge O O O O Ta O O O Ge O Ge O Ge", "tags": "1001100011101111001100100000111001101100011111010110100111100001110011001211212221112211222111111221212222212112122211212211211122122112211122211111111111111111111111111", "positions_angstrom": [[7.292, 9.253, 12.826], [8.002, 7.991, 6.374], [7.133, 3.147, 7.745], [7.97, 6.53, 9.808], [1.014, 6.659, 10.73], [8.863, 3.274, 5.837], [6.727, 7.056, 5.987], [1.797, 2.548, 8.824], [9.451, 8.639, 10.347], [4.671, 5.237, 13.145], [1.381, 8.659, 12.599], [3.029, 1.208, 6.91], [9.547, 0.485, 11.958], [6.579, 10.141, 11.666], [7.2, 3.637, 14.349], [5.275, 5.733, 14.544], [7.755, 9.486, 5.712], [6.931, 1.698, 5.488], [4.627, 4.843, 11.609], [1.177, 9.76, 13.773], [6.109, 5.636, 8.12], [7.339, 0.576, 7.848], [0.473, 2.399, 10.923], [2.779, 5.827, 8.726], [5.842, 5.8, 6.533], [6.678, 1.872, 8.615], [9.803, 2.257, 8.293], [6.895, 0.259, 6.29], [4.55, 8.803, 9.753], [2.387, 7.037, 15.257], [1.198, 6.036, 14.933], [10.271, 7.116, 8.505], [10.006, 3.238, 6.974], [1.331, 0.783, 13.12], [4.925, 3.261, 11.455], [5.298, 10.439, 6.292], [5.774, 5.614, 10.772], [6.375, 2.544, 11.648], [10.113, 4.796, 7.42], [2.876, 5.554, 7.126], [8.895, 7.682, 9.164], [7.008, 2.346, 10.14], [7.296, 3.378, 12.705], [5.184, 9.58, 11.039], [9.267, 10.228, 10.525], [9.878, 2.294, 18.71], [8.03, 8.326, 7.959], [3.182, 5.318, 11.122], [1.516, 6.285, 6.541], [2.362, 9.673, 14.856], [0.172, 1.62, 12.301], [4.183, 9.732, 8.458], [6.192, 1.072, 12.276], [0.881, 2.665, 6.325], [4.234, 6.1, 6.402], [7.643, 10.328, 10.423], [6.829, 5.235, 14.596], [3.274, 7.924, 10.229], [2.537, 6.467, 10.191], [3.01, 3.944, 6.932], [10.464, 6.344, 7.081], [6.355, 4.455, 5.718], [4.367, 0.51, 7.496], [1.081, 5.851, 13.318], [10.444, 0.314, 9.557], [6.386, 6.372, 9.513], [2.219, 2.569, 7.244], [7.271, 3.165, 6.132], [0.416, 1.881, 9.396], [5.72, 7.815, 9.292], [9.401, 7.14, 6.075], [5.075, 1.674, 8.398], [5.655, 1.915, 18.934], [9.155, 10.065, 24.084], [2.001, 4.22, 18.88], [7.658, 8.334, 17.898], [5.654, 8.601, 22.69], [5.611, 0.554, 20.38], [2.155, 0.824, 22.504], [2.156, 3.35, 22.692], [7.405, 0.858, 24.46], [9.19, 7.437, 16.787], [0.09, 9.951, 20.209], [7.554, 7.263, 20.77], [7.404, 7.483, 22.98], [3.903, 6.109, 24.452], [3.896, 1.897, 20.82], [3.853, 8.377, 19.216], [2.155, 10.066, 24.085], [3.906, 8.917, 24.512], [9.153, 0.819, 22.501], [9.061, 0.789, 20.04], [5.642, 7.205, 19.156], [7.786, 3.414, 17.757], [0.354, 1.847, 16.106], [7.464, 4.675, 20.321], [6.87, 9.902, 16.705], [3.905, 0.859, 24.455], [2.155, 8.6, 22.693], [2.174, 7.02, 18.95], [5.656, 6.076, 22.499], [2.122, 0.439, 20.424], [3.905, 2.234, 22.985], [9.155, 3.344, 22.696], [5.655, 4.818, 24.081], [7.402, 3.669, 24.51], [3.903, 7.485, 22.982], [8.855, 2.025, 16.759], [7.404, 8.917, 24.507], [5.511, 5.693, 20.435], [8.21, 0.52, 18.219], [0.406, 3.666, 24.51], [7.44, 2.061, 20.678], [5.656, 10.068, 24.084], [9.156, 8.596, 22.692], [0.402, 6.107, 24.46], [9.16, 5.827, 20.412], [2.089, 1.794, 18.99], [9.158, 6.068, 22.499], [2.08, 5.697, 20.408], [2.149, 6.073, 22.502], [3.905, 3.668, 24.51], [0.464, 1.922, 20.902], [0.599, 8.32, 19.074], [0.404, 7.479, 22.986], [10.444, 8.763, 17.277], [3.818, 3.084, 19.04], [3.876, 2.65, 17.111], [0.405, 8.916, 24.512], [7.404, 6.11, 24.452], [3.951, 9.881, 20.673], [2.154, 4.817, 24.083], [7.404, 2.232, 22.986], [0.369, 7.15, 20.865], [2.206, 9.551, 18.935], [0.405, 2.231, 22.984], [5.655, 3.351, 22.69], [0.208, 4.527, 20.461], [4.408, 4.946, 15.676], [7.425, 9.886, 20.51], [5.657, 0.825, 22.503], [9.155, 4.816, 24.084], [0.403, 0.856, 24.456], [10.258, 6.465, 15.505], [1.217, 2.798, 14.818], [3.837, 7.12, 20.89], [5.077, 7.32, 14.667], [3.791, 4.612, 20.619], [0.019, 2.844, 13.343], [10.129, 9.634, 14.309], [9.589, 6.646, 18.643], [0.765, 3.032, 19.461], [4.371, 3.185, 15.575], [5.492, 4.356, 18.893], [9.323, 7.413, 12.816], [6.942, 8.454, 19.495], [1.352, 4.5, 15.51], [5.152, 9.801, 15.734], [7.96, 8.446, 15.391], [7.802, 0.72, 15.706], [3.774, 8.469, 15.5], [3.058, 2.546, 14.542], [8.515, 3.275, 15.17], [3.834, 8.082, 17.243], [6.917, 3.252, 19.215], [5.893, 2.752, 14.847], [0.505, 7.156, 12.322], [5.634, 9.663, 18.751], [8.673, 8.746, 13.787]]}, "structure_after_r2SCAN": {"cell_angstrom": [10.5, 10.5, 30.0], "elements": "O Si O O O O O O O O O O O Si Si Si O O Si Si O O O O Si Si O Si Si O Si O Si O O O O Si O Si Si O O O Si O O O O O Si O O O O O O O Si O Si O Si O O Si Si Si Si O O O O Hf O O O Hf O O O Hf O O Hf O O Hf Hf O O Hf O O O O Hf O O O O Hf Hf O Hf O Hf Hf O Hf O O O Hf O O Hf O O Hf O O O Hf Hf O Hf O O O O Hf Hf O O Hf O O O O O Hf O O Ta O O O O O O Ge Ge O O Ge O O O O Ta O O O Ge O Ge O Ge", "tags": "1001100011101111001100100000111001101100011111010110100111100001110011001211212221112211222111111221212222212112122211212211211122122112211122211111111111111111111111111", "positions_angstrom": [[7.263, 9.202, 12.845], [8.002, 7.991, 6.374], [7.133, 3.147, 7.745], [7.973, 6.529, 9.805], [0.997, 6.617, 10.715], [8.863, 3.274, 5.837], [6.727, 7.056, 5.987], [1.797, 2.548, 8.824], [9.458, 8.625, 10.353], [4.741, 5.279, 13.152], [1.304, 8.606, 12.583], [3.029, 1.208, 6.91], [9.499, 0.46, 11.962], [6.557, 10.084, 11.675], [7.102, 3.464, 14.448], [5.212, 5.59, 14.65], [7.755, 9.486, 5.712], [6.931, 1.698, 5.488], [4.647, 4.85, 11.628], [1.1, 9.669, 13.79], [6.109, 5.636, 8.12], [7.339, 0.576, 7.848], [0.477, 2.359, 10.948], [2.779, 5.827, 8.726], [5.842, 5.8, 6.533], [6.678, 1.872, 8.615], [9.803, 2.257, 8.293], [6.895, 0.259, 6.29], [4.531, 8.786, 9.746], [2.32, 6.884, 15.144], [1.131, 5.864, 14.874], [10.271, 7.116, 8.505], [10.006, 3.238, 6.974], [1.233, 0.728, 13.194], [4.912, 3.257, 11.488], [5.298, 10.439, 6.292], [5.795, 5.58, 10.762], [6.341, 2.501, 11.672], [10.113, 4.796, 7.42], [2.876, 5.554, 7.126], [8.895, 7.682, 9.164], [6.988, 2.326, 10.158], [7.228, 3.288, 12.798], [5.161, 9.526, 11.052], [9.242, 10.208, 10.528], [9.593, 1.89, 18.76], [8.03, 8.326, 7.959], [3.206, 5.348, 11.147], [1.516, 6.285, 6.541], [2.286, 9.564, 14.866], [0.115, 1.587, 12.32], [4.183, 9.732, 8.458], [6.148, 1.018, 12.264], [0.881, 2.665, 6.325], [4.234, 6.1, 6.402], [7.616, 10.281, 10.425], [6.757, 5.055, 14.777], [3.239, 7.927, 10.209], [2.527, 6.458, 10.192], [3.01, 3.944, 6.932], [10.464, 6.344, 7.081], [6.355, 4.455, 5.718], [4.367, 0.51, 7.496], [0.968, 5.734, 13.26], [10.41, 0.314, 9.561], [6.389, 6.366, 9.513], [2.219, 2.569, 7.244], [7.271, 3.165, 6.132], [0.413, 1.876, 9.404], [5.701, 7.797, 9.288], [9.401, 7.14, 6.075], [5.075, 1.674, 8.398], [5.339, 1.472, 19.007], [8.851, 9.589, 24.144], [1.698, 3.805, 18.941], [7.39, 7.917, 17.889], [5.351, 8.125, 22.751], [5.318, 0.102, 20.446], [1.851, 0.348, 22.564], [1.852, 2.874, 22.752], [7.102, 0.382, 24.52], [8.954, 6.999, 16.794], [-0.234, 9.52, 20.262], [7.221, 6.81, 20.797], [7.1, 7.007, 23.04], [3.599, 5.633, 24.512], [3.588, 1.45, 20.884], [3.567, 7.97, 19.289], [1.851, 9.59, 24.145], [3.602, 8.441, 24.572], [8.849, 0.343, 22.561], [8.76, 0.355, 20.079], [5.34, 6.745, 19.143], [7.465, 2.953, 17.776], [0.24, 1.72, 16.167], [7.206, 4.214, 20.365], [6.829, 9.601, 16.696], [3.601, 0.383, 24.516], [1.851, 8.124, 22.753], [1.894, 6.598, 19.002], [5.352, 5.6, 22.559], [1.834, 0.022, 20.484], [3.601, 1.758, 23.045], [8.851, 2.868, 22.756], [5.351, 4.342, 24.141], [7.098, 3.193, 24.571], [3.6, 7.009, 23.042], [8.706, 1.726, 16.768], [7.1, 8.441, 24.567], [5.248, 5.279, 20.472], [7.925, 0.147, 18.218], [0.102, 3.19, 24.571], [7.141, 1.607, 20.736], [5.352, 9.592, 24.144], [8.853, 8.12, 22.753], [0.098, 5.631, 24.521], [8.869, 5.393, 20.453], [1.811, 1.373, 19.037], [8.854, 5.592, 22.56], [1.793, 5.272, 20.456], [1.845, 5.597, 22.562], [3.602, 3.192, 24.57], [0.168, 1.482, 20.955], [0.299, 7.894, 19.14], [0.1, 7.003, 23.046], [10.124, 8.371, 17.365], [3.529, 2.684, 19.101], [3.674, 2.45, 17.137], [0.102, 8.44, 24.572], [7.1, 5.634, 24.512], [3.643, 9.443, 20.758], [1.851, 4.341, 24.144], [7.1, 1.756, 23.046], [0.066, 6.705, 20.917], [1.892, 9.12, 19.047], [0.101, 1.755, 23.045], [5.351, 2.875, 22.75], [-0.091, 4.088, 20.53], [4.273, 4.74, 15.665], [7.19, 9.438, 20.517], [5.354, 0.349, 22.563], [8.851, 4.34, 24.144], [0.099, 0.38, 24.516], [10.21, 6.258, 15.523], [1.144, 2.586, 14.842], [3.56, 6.672, 20.948], [5.052, 7.161, 14.917], [3.506, 4.182, 20.651], [-0.09, 2.767, 13.392], [10.061, 9.532, 14.332], [9.307, 6.189, 18.665], [0.482, 2.606, 19.523], [4.254, 2.983, 15.622], [5.227, 3.928, 18.967], [9.268, 7.338, 12.793], [6.649, 8.013, 19.484], [1.336, 4.328, 15.424], [5.025, 9.635, 15.897], [7.899, 8.179, 15.375], [7.785, 0.388, 15.654], [3.647, 8.326, 15.566], [2.991, 2.325, 14.554], [8.407, 3.059, 15.27], [3.481, 7.921, 17.292], [6.625, 2.8, 19.258], [5.8, 2.566, 14.925], [0.451, 7.088, 12.304], [5.334, 9.205, 18.888], [8.623, 8.631, 13.81]]}, "run_times": ["melt and quench of 2 cells with the learned potential PET-MAD, 64 runs (169 atoms): 2,138 to 6,758 s each on 4 vCPUs (AMD EPYC, Intel Xeon).", "r²SCAN relaxation, 127 runs (169 atoms): 109 to 902 s each on 16 vCPUs (AMD EPYC, Intel Xeon).", "HSE06 single point, 4 runs (169 atoms): 449 to 876 s each on 16 vCPUs (AMD EPYC, Intel Xeon)."]}